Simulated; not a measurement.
{"material": "amorphous Al₅₈Si₃₀Ba₆Y₆ oxide", "family": "amorphous high-κ oxides", "design": {"base": "Al", "second": "Si", "second_percent": 30, "third": "Y", "third_percent": 6, "fourth": "Ba", "fourth_percent": 6, "nitrogen": 0}, "nominal_atomic_percent": {"Al": 22.14, "Ba": 2.29, "O": 61.83, "Si": 11.45, "Y": 2.29}, "method": "The learned potential PET-MAD-S 1.6 cooled 6 melts of about 100 atoms (starting temperature 3900 to 4300 K) at 86 to 94 K/ps, with its pressure corrected to DFT's, to 45% of their starting temperature, and then to 300 K in a few ps. r²SCAN+rVV10 then relaxed each glass's atoms and volume at 0 K. Springs kept the hot anions from pairing. So fast a quench leaves more disorder than a real glass has, and the composition may really crystallise or unmix. VASP then calculated the cells in r²SCAN+rVV10 at one k-point, without spin. A cell counts as relaxed if no force is over 0.15 eV/Å. A learned potential proposes how the ions follow a strain or a field, and directions in which it slides are pinned. That can leave one cell's modulus a fifth too high. The moduli are Voigt's averages, an upper bound. Neighbours are counted within 1.32 times the cation's usual distance to its three nearest anions, and their means are over the cations. The mean bond length averages each kind of bond's median. The formation energy is from the elements' crystals and molecules, whose runs had their own cutoff and k-meshes, with no correction. The electrons' responses are plain r²SCAN's. The spectrum is of independent electrons on a finer mesh, with the empty bands raised by HSE06's shift. Tauc's line is fitted where α is 30,000 to 200,000 per cm, and no gap is given where it ends well below the cells' lowest transitions. The index is at 633 nm, from ε∞ in a finite field, with that spectrum's dispersion.", "check_against_measurements": {"summary": "Against measurements on dense films and bulk glasses of oxides and oxynitrides, this method's mean error, and its root-mean-square error in a change, were: density 1% low and 5% (45 cases); Young's modulus 18% low and 21% (29 cases); index 1% high and 3% (34 cases); dielectric constant κ 3% low and 37% (76 cases); Tauc gap 13% low and 23% (31 cases, and 1 with no value). Over amorphous materials of all sorts, they were 1% high and 2% for 50 bond lengths, and 1% high and 13% for 53 coordination numbers. No formation energy or thermal conductivity was compared.", "properties": {"density": {"bar": "met", "least_change_taken_as_resolved": "12%"}, "Young's modulus": {"bar": "missed, with an error in a change of 21% (23% among films), against a bar of 11% and 64% for predicting no change", "least_change_taken_as_resolved": "26%"}, "refractive index": {"bar": "missed, with an error in a change of 4.1% among films, against a bar of 3.5% and 19% for predicting no change", "least_change_taken_as_resolved": "7%"}, "dielectric constant κ": {"bar": "missed, with an error in a change of 37% (45% among films), against a bar of 15% and 90% for predicting no change", "least_change_taken_as_resolved": "57%"}, "Tauc gap": {"bar": "missed, with an error in a change of 23%, against a bar of 9% and 39% for predicting no change", "least_change_taken_as_resolved": "26%"}, "mean bond length": {"bar": "missed, with an error in a change of 2.7% among films, against a bar of 2% and 22% for predicting no change", "least_change_taken_as_resolved": "4%"}, "mean coordination number": {"bar": "missed, with an error in a change of 13% (15% among films), against a bar of 10% and 69% for predicting no change", "least_change_taken_as_resolved": "17%"}}}, "density_g_per_cm3": {"mean": 3.153, "standard_error": 0.04, "cells": 6}, "youngs_modulus_gpa": {"mean": 98.836, "standard_error": 3.444, "cells": 6}, "refractive_index": {"mean": 1.625, "standard_error": 0.006, "cells": 4}, "static_dielectric_constant": {"mean": 7.753, "standard_error": 0.358, "cells": 4}, "tauc_gap_ev": {"mean": 6.171, "standard_error": 0.037, "cells": 4}, "mean_coordination": {"mean": 4.598, "standard_error": 0.039, "cells": 6}, "mean_bond_length_angstrom": {"mean": 1.902, "standard_error": 0.013, "cells": 6}, "formation_energy_ev_per_atom": {"mean": -3.183, "standard_error": 0.009, "cells": 6}, "reuss_lower_bound_on_youngs_modulus_gpa": 89.325, "neighbours": {"Al": {"O": {"number": 4.338, "median_distance_angstrom": 1.786}}, "Ba": {"O": {"number": 8.143, "median_distance_angstrom": 2.853}}, "O": {"Al": {"number": 1.555, "median_distance_angstrom": 1.786}, "Ba": {"number": 0.307, "median_distance_angstrom": 2.853}, "Si": {"number": 0.749, "median_distance_angstrom": 1.626}, "Y": {"number": 0.226, "median_distance_angstrom": 2.324}}, "Si": {"O": {"number": 4.029, "median_distance_angstrom": 1.626}}, "Y": {"O": {"number": 6.462, "median_distance_angstrom": 2.324}}}, "spectrum": {"note": "Near and below the gap it includes the defect states that so fast a quench leaves.", "photon_energy_ev": [5.2, 5.7, 6.2, 6.7, 7.2, 7.7, 8.2, 8.7, 9.2], "epsilon_2": [0.0, 0.006, 0.044, 0.105, 0.235, 0.49, 0.785, 1.122, 1.482]}, "notes_on_the_results": {"remarks": ["HSE06's highest filled and lowest empty levels at Γ, which may be a defect's, lie 5.44, 5.59, 5.40, 5.51 eV apart in the cells. It puts the six levels on each side of the gap 1.17 eV further apart, on average, than r²SCAN does.", "Tauc's line is fitted to the cells' mean r²SCAN spectrum of independent electrons, raised by that much, where α is 30,000 to 200,000 cm⁻¹. α first reaches 10,000 cm⁻¹ at 6.50 eV and 100,000 cm⁻¹ at 7.70 eV.", "The cells' own indices are 1.638, 1.630, 1.622, 1.608, and those cells' mean density is 3.128 g/cm³."]}, "run_times": ["melt and quench on the learned potential PET-MAD-S 1.6 (with VASP's single points, to correct its pressure), 6 runs (99 to 102 atoms): 4,195 to 5,971 s each on 4 vCPUs (AMD EPYC).", "r²SCAN+rVV10 relaxation in VASP, 6 runs (99 to 102 atoms): 371 to 1,051 s each on 16 vCPUs (AMD EPYC, Intel Xeon).", "r²SCAN response to a field in VASP, 4 runs (99 to 102 atoms): 888 to 1,588 s each on 16 vCPUs (AMD EPYC, Intel Xeon).", "r²SCAN+rVV10 force constants in VASP, 4 runs (99 to 102 atoms): 439 to 695 s each on 16 vCPUs (AMD EPYC, Intel Xeon).", "r²SCAN+rVV10 elastic constants in VASP, 6 runs (99 to 102 atoms): 582 to 1,337 s each on 16 vCPUs (AMD EPYC, Intel Xeon).", "HSE06 levels in VASP, 4 runs (99 to 102 atoms): 131 to 229 s each on 16 vCPUs (AMD EPYC, Intel Xeon).", "r²SCAN optical spectrum in VASP, 4 runs (99 to 102 atoms): 424 to 743 s each on 16 vCPUs (AMD EPYC, Intel Xeon)."]}